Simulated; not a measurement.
{"formula": "EuCo2Si2", "space_group": "I4/mmm", "property": "phonon-limited electrical resistivity", "method": {"name": "Harmonic phonons and their coupling to each spin's electrons by linear response in PBEsol, without spin–orbit coupling, and then the Boltzmann equation with the spins held in the ground state's order, whose result our own script scales to the converged plasma energies", "program": "dft", "known_error": "It leaves out magnons and disorder of the spins, and in our tests it gave 0.24 to 0.79 times the measured resistivities of seven magnets that are ordered at 300 K, and Fe's current a polarisation of 21%, against 77% measured in a film (arXiv:2412.20531), but no crystal in those tests has f electrons among its bands."}, "notes": ["The mesh of phonons stands for a supercell 12 Å wide.", "The resistivity that is given without an axis is the inverse of the conductivity's mean over directions, any mean free path is a mean too, and each plasma energy a root mean square.", "The current is shared between the spins by Ziman's formula, as if only phonons scattered, and no collision flipped a spin.", "Magnons and disorder of the spins are left out. They add to the resistivity and mix the two spins' currents, the more so the nearer the ordering temperature is, which isn't calculated here. PBEsol treats the f electrons of Eu as ordinary band electrons, which is wrong where they are nearly localised.", "A magnet's phonons are interpolated plainly, with no correction from the mesh for the Fermi surface, which can put λ a fifth or more off.", "These numbers are for spins that are held in order, which can itself make directions differ. If the real crystal orders only below 300 K, or not at all, then at 300 K its current isn't polarised, and any disordered moments may scatter more than the phonons do.", "It's in PBEsol since we don't run r²SCAN's linear response on magnets.", "The remaining notes are on the crystal's structure and ground state.", "r²SCAN puts Eu's filled 4f levels too high, which narrows the gap of a compound of divalent Eu or closes it, and its volume can be 5% too small. It also binds trivalent Eu too weakly, by about 0.6 eV for each Eu atom beyond its usual error, in our test against measurement.", "r²SCAN can choose the wrong magnetic order in a metal."], "caution": "Some of these results are doubtful; see the notes after them.", "structure": {"cell": {"a": 3.89, "c": 10.087}, "sites": [["Eu", "2a", 0, 0, 0], ["Co", "4d", 0, 0.5, 0.25], ["Si", "4e", 0, 0, 0.3636]], "relaxed_in": "r²SCAN", "starting_structure": "a calculated one from the Materials Project"}, "values": {"resistivity_300K_microohm_cm": 13, "resistivity_by_axis_300K_microohm_cm": {"a": 17, "c": 8.1}, "current_weighted_mean_free_path_300K_nm": 12, "currents_spin_polarisation_towards_the_majority_percent": 31, "largest_size_of_that_polarisation_along_any_direction_percent": 32, "carriers_by_spin": {"majority": {"plasma_energy_eV": 2.2, "states_at_fermi_level_per_eV_per_atom": 0.53, "electron_phonon_coupling_lambda": 0.087, "transport_electron_phonon_coupling": 0.091}, "minority": {"plasma_energy_eV": 2.8, "states_at_fermi_level_per_eV_per_atom": 0.25, "electron_phonon_coupling_lambda": 0.27, "transport_electron_phonon_coupling": 0.27}}}, "ground_state": {"method": "r²SCAN", "program": "dft", "energy_above_hull_meV_per_atom": 0, "magnetic_order": "ferromagnetic", "kind_of_order_is_decided_in_this_method": false}, "notes_on_the_results": {"notes": ["The values aren't for the structure given, but for the one to which it relaxes again in PBEsol, where its volume is 3.1% smaller. The moments within its atoms' spheres are 2% below the ground state's, and its net moment is 6.79 μB per formula unit, against the ground state's 6.89.", "Any mean free path isn't scaled to the converged plasma energies, and its convergence wasn't checked. With an eighth of the points on the mesh for the Fermi surface, the resistivity differs by up to 3%. For any spin that carries much of the current, the full mesh's density of states is within 3% of the converged one. The phonons' own mesh wasn't refined. The phonons were calculated directly at none of the wavevectors that would double the primitive cell, so an instability there could be missed.", "The remaining notes are on the crystal's structure and ground state.", "The magnetic order is undecided, since the lowest states are too close to rank with confidence."]}, "run_times": {"this_property": ["PBEsol single point, 2 runs (5 atoms, spin-polarised): 6 s (128 k-points) and 13 s (1,200 k-points) on 4 vCPUs (Intel Xeon).", "PBEsol relaxation (5 atoms, 512 k-points, spin-polarised, 5 steps): 11 s on 4 vCPUs (Intel Xeon).", "PBEsol DFPT electron–phonon coupling with its ground state and Boltzmann resistivity (5 atoms, 9×9×9 k-mesh, 3×3×3 q-mesh, 22×22×22 fine k- and q-mesh, spin-polarised): 22 min on 60 vCPUs (Intel Xeon).", "Together these used 22 vCPU-hours."]}}